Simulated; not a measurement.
{"formula": "W2MoTe2Se4", "space_group": "P-6m2", "property": "point defect", "of": {"defect": "Te vacancy"}, "method": {"name": "HSE06 supercell at one k-point, with the atoms held where r²SCAN+rVV10 left them after a search in PBEsol, and corrected for its size", "program": "VASP 6.6.1, with our DFT code for the band gap and the permittivities, and pydefect 0.10.1 for the correction", "known_error": "Seven anion vacancies' levels were 0.5 eV from measured ones on average."}, "notes": ["The remaining notes are on the crystal's structure and ground state.", "Without spin–orbit coupling, a narrow gap in r²SCAN+rVV10 of a compound of Sb, Te, Hg or Tl can be too wide as well as too narrow."], "caution": "Some of these results are doubtful; see the notes after them.", "values": {"stable_charges": null, "transition_levels": null}, "structure": {"cell": {"a": 3.372, "c": 20.915}, "sites": [["W", "2g", 0, 0, 0.3295], ["Mo", "1c", "1/3", "2/3", 0], ["Te", "2g", 0, 0, 0.089], ["Se", "2h", "1/3", "2/3", 0.251], ["Se", "2h", "1/3", "2/3", 0.4079]], "relaxed_in": "r²SCAN+rVV10", "starting_structure": "a calculated one from the Alexandria database"}, "ground_state": {"method": "r²SCAN+rVV10", "program": "our DFT code", "energy_above_hull_meV_per_atom": 40, "magnetic_order": "none"}, "notes_on_the_results": {"notes": ["Charges from +2 to −2 were calculated, in a supercell of 81 atoms whose images lie 10.1 Å apart. There, at one mean-value k-point, away from Γ, VASP relaxed nine defect structures with PBEsol, and then, with r²SCAN+rVV10, the best at each charge that the defect held. A relaxation stops, often at its first step in the second functional, once it is predicted to gain under 4 meV more in the first or 8 meV in the second, and that gain is counted. One that runs out of steps may have up to 50 meV left. The size correction (after Kumagai and Oba) uses a static permittivity taken as 6.1 to 16.7 by axis. In our DFT code's perturbation theory with r²SCAN a polar vibration is too near zero in frequency to fix the permittivity, and that vibration is taken as real and very soft.", "VASP then ran HSE06 on three of the defect's structures and on the perfect cell, with the atoms held. Those are the states that were stable in r²SCAN or might become so, and the hybrid hasn't tested any other charge. The valence-band top is the perfect cell's highest level, moved by r²SCAN's step from its k-point to the true top, and the gap of 1.1 eV is HSE06's by our DFT code. These values leave out spin–orbit coupling, which narrows the ground state's gap by 0.07 eV.", "Its levels in HSE06 aren't settled, since not every run finished soundly.", "Counting from the valence-band top, the study from r²SCAN+rVV10's energies, in the same gap, has no level in the gap.", "These further numbers aren't settled. By HSE06's own states, at 0 and −1, the charge is 0 throughout the gap."]}, "run_times": {"this_property": ["Our DFT code, r²SCAN single point, 2 runs (9 atoms): 10 s (98 k-points) and 19 s (242 k-points) on 4 vCPUs (AMD EPYC).", "Our DFT code, r²SCAN single point with band energies, 3 runs (9 atoms, 162 k-points): from 19 s (bands at 12 k-points) to 37 s (bands at 80 k-points) on 4 vCPUs (AMD EPYC), summing to 81 s.", "Our DFT code, HSE06 single point with band energies (9 atoms, 128 k-points, bands at 3 k-points): 1.9 min on 16 vCPUs (AMD EPYC).", "Our DFT code, HSE06 single point (9 atoms, 128 k-points): 51 s on 16 vCPUs (AMD EPYC).", "Our DFT code, r²SCAN single point with band energies (9 atoms, 162 k-points, bands at 4 k-points): 14 s on 4 vCPUs (AMD EPYC).", "Our DFT code, r²SCAN DFPT Γ-point phonons, permittivity and Born charges with their ground state (9 atoms, 162 k-points, further k-points of its own for the field's response): 67 s on 16 vCPUs (AMD EPYC).", "pydefect, finite-size charge corrections, 10 runs: 3 to 4 s each on 4 vCPUs, summing to 32 s.", "Its runs, timed or not, include those on the perfect crystal, and the semilocal search for the defect's structures."]}}